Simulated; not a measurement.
{"formula": "CuHgH2F6", "space_group": "P2_1/c", "property": "relaxed structure and formation energy", "method": {"name": "r²SCAN", "program": "dft", "known_error": "On oxides and halides in our tests, it missed measured formation enthalpies by 0.07 eV per atom and volumes by 1% on average. Its competing phases and elements may have used any of our builds. Put on one zero, their energies agreed within 0.13 meV per atom in nine of ten, but about one magnetic run in fifty ended in another state."}, "notes": ["A learned potential took the relaxation's first steps, and DFT finished it. No distortion of lower symmetry was looked for, except any that an order of spins or orbitals brings, so the crystal may be unstable against one.", "The values with spin–orbit coupling rest on a further run, with no atom moved and the spins started along c. All the others leave it out.", "The hull is built from a list of measured and predicted phases of these elements, in the same method. Most of those were relaxed by a learned potential and then loosely by DFT, which in a few left the potential's cell as it was.", "In our tests the cohesive energies of 22 transition metals missed by 0.4 eV per atom on average, and a compound carries its elements' errors in proportion.", "The formation energy leaves out zero-point energy, which matters with so much hydrogen.", "A label such as F1 counts that element's sites, in the structure's order.", "The formation energy is relative to fcc Cu, solid Hg, H₂ molecules and F₂ molecules.", "Our list of phases has no other structure of this formula, so none was compared.", "r²SCAN can choose the wrong magnetic order, or give one to a crystal that really has none."], "caution": "Some of these results are doubtful; see the notes after them.", "values": {"formation_energy_eV_per_atom": -1.656, "energy_above_hull_meV_per_atom": 41, "cohesive_energy_eV_per_atom": 3.09, "band_gap_eV": 1.55, "gap_is_direct": false, "least_direct_gap_eV": 1.56, "density_g_per_cm3": 5.21, "volume_Å3_per_atom": 12.12, "magnetic_order": "antiferromagnetic", "kind_of_order_is_decided_in_this_method": false, "net_moment_μB_per_formula_unit": 0.0, "formation_energy_with_spin_orbit_eV_per_atom": -1.65, "band_gap_with_spin_orbit_eV": 1.52, "dimensions_of_bonding": 3, "is_polar": false, "nearest_neighbours_Å": {"H–F": 1.04, "Cu–F": 1.91, "Hg–F": 2.12}, "neighbours": {"Cu": "6 F (2 at 1.91, 2 at 1.92 and 2 at 2.30 Å) [CuF₆ octahedron, uneven bonds, angles 86 to 94°]", "Hg": "6 F (2 at 2.12, 2 at 2.45 and 2 at 2.49 Å, the nearest two 180° apart)", "H": "2 F at 1.04 and 1.27 Å (177° apart)", "F1": "1 H at 1.04 Å, 1 Cu at 2.30 Å and 1 Hg at 2.45 Å (Cu–F–Hg 117°)", "F2": "1 H at 1.27 Å, 1 Cu at 1.92 Å and 1 Hg at 2.49 Å (Cu–F–Hg 133°)", "F3": "1 Cu at 1.91 Å and 1 Hg at 2.12 Å (Cu–F–Hg 136°)"}, "shortest_distances_of_other_pairs_Å": {"Cu–Hg": 3.75}, "lowest_mixture_of_other_formulas": [{"formula": "CuHgF4", "space_group": "I4/mcm", "share_of_atoms": 0.6, "formation_energy_eV_per_atom": -1.729, "structure_is_by_analogy": true}, {"formula": "HF", "space_group": "Cmc2_1", "share_of_atoms": 0.4, "formation_energy_eV_per_atom": -1.647, "structure_is_from": "our own calculations"}], "energy_above_that_mixture_meV_per_atom": 41}, "structure": {"cell": {"a": 5.393, "b": 6.032, "c": 8.782, "beta": 121.93}, "sites": [["Cu", "2a", 0, 0, 0], ["Hg", "2d", 0.5, 0, 0.5], ["H", "4e", 0.0995, 0.1484, 0.7497], ["F", "4e", 0.0152, 0.659, 0.8893], ["F", "4e", 0.2289, 0.1431, 0.919], ["F", "4e", 0.3479, 0.559, 0.7256]], "relaxed_in": "r²SCAN", "before_relaxation": {"source": "a calculated one from the Alexandria database", "space_group": "P2_1/c", "cell": {"a": 5.676, "b": 6.012, "c": 9.075, "beta": 123.58}, "sites": [["Cu", "2a", 0, 0, 0], ["Hg", "2d", 0.5, 0, 0.5], ["H", "4e", 0.0851, 0.1469, 0.7514], ["F", "4e", 0.0329, 0.656, 0.8895], ["F", "4e", 0.2168, 0.1434, 0.9165], ["F", "4e", 0.3478, 0.5531, 0.724]]}}, "notes_on_the_results": {"notes": ["The lowest orders that were compared lie within 1 meV per magnetic atom of each other, so in this method the crystal would order only below about 10 K, if at all, unless other pairs of spins couple more strongly.", "Through its 6 F, Cu shares corners with 6 Hg. Through its 6 F, Hg shares corners with 6 Cu.", "The magnetic order is undecided, since the lowest states are too close to rank with confidence.", "The gap depends on the order: in r²SCAN and on the same k-points, another state, with a net moment of 1.0 μB per formula unit, has a gap that is 0.14 eV narrower.", "The band gap is indirect, from the zone-boundary point k = (0.5, 0.5, −0.5) to a point near k = (0.31, 0.21, −0.35). The least direct gap lies at a point near k = (0.29, 0.25, −0.33). Here k is in the reciprocal axes of the conventional cell.", "Without a U, the gap in r²SCAN of a compound with moments on an open d shell can be several times too narrow."]}, "run_times": {"relaxation_and_ground_state": ["The learned potential PET-MAD, first guess at the structure, which DFT may not use (20 atoms): 19 s on 4 vCPUs (Intel Xeon).", "r²SCAN single point, 7 runs (20 atoms): from 11 s (36 k-points, light settings) to 27 s (48 k-points, spin-polarised, light settings) on 4 vCPUs (Intel Xeon), summing to 2.5 min.", "r²SCAN single point, 11 runs (spin-polarised): from 7 s (40 atoms, 20 k-points, light settings) to 27 s (20 atoms, 160 k-points) on 16 vCPUs (Intel Xeon), summing to 3.1 min.", "r²SCAN relaxation (20 atoms, 36 k-points, spin-polarised, 11 steps): 22 s on 16 vCPUs (Intel Xeon).", "r²SCAN single point with band energies, 3 runs (20 atoms, spin-polarised): from 9 s (24 k-points, bands at 19 k-points) to 56 s (160 k-points, bands at 149 k-points) on 16 vCPUs (Intel Xeon), summing to 96 s.", "r²SCAN+SOC single point with band energies (20 atoms, 24 k-points, bands at 19 k-points): 36 s on 16 vCPUs (Intel Xeon).", "Together these used 1.7 vCPU-hours."]}}